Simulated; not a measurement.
{"formula": "GaAl3P4", "space_group": "P-43m", "property": "a dopant's or impurity's charge states, levels and formation energy", "of": {"defect": "In on Al's site"}, "series": ["Guests on Al's site in GaAl3P4 (P-43m)", "In on Al's site in different crystals"], "results": {"r²SCAN": {"method": {"name": "r²SCAN supercell at one k-point, searched from several starting structures in PBEsol, corrected for its size, and set against HSE06's band edges, with the energies of the states that are stable or nearly so from a larger supercell of 96 atoms", "program": "VASP 6.6.1 for the supercells and the alignment of the band edges, and our DFT code for the host's permittivities, gap in HSE06 and competing phases, with our own scripts for the search, the relaxations and the size correction", "known_error": "As it's run here, against 16 measured levels of s and p elements on a site (12 in Si or Ge), this method was 0.09 eV off on average, or 7% of the gap (34% at worst), where guessing mid-gap is 31% off. That passed our mark. It gave no value for 2 more. The tests of the method as it's run here weren't blind: the calculation, and our rules for which values count, were refined after results on those cases had been seen, though nothing was fitted to them. Formation energies were checked only for 8 interstitial 3d metals in Si, and were 0.43 eV (16%) from measured ones on average, and mostly too low.", "formation_energies": "They are VASP's, all shifted by under 0.01 eV, which is our DFT code's difference from it on single points at a charge of 0, each with its own elements. That is because VASP's PAW files here are lighter."}, "values": {"host_band_gap_in_HSE06_eV": 2.31, "stable_charges": [0], "transition_levels": [], "formation_energy_with_fermi_level_at_valence_band_top_eV": {"0": 0.14}, "formation_energy_with_fermi_level_in_mid_gap_eV": 0.14, "growth_for_these_energies": {"favours_the_defect": "most", "chemical_potentials_from_elements_at_0_K_eV": {"In": -0.76, "Al": -1.49}, "in_equilibrium_with": ["solid InP from the Materials Project", "solid AlP from the Materials Project"]}}, "bader_charges": {"method": "Bader's partition of r²SCAN's density in our DFT code, on VASP's structures and spins, in units of e. They are usually much smaller than formal charges.", "by_the_cell's_charge": {"0": {"guest": 0.96, "atom_that_it_replaces": 2.21, "nearest_neighbours": [{"element": "P", "count": 4, "mean_charge": -1.59, "in_the_perfect_crystal": -1.89}]}}}, "second_code": {"method": "Our DFT code repeated the stable states in r²SCAN as single points on VASP's structures and spins, with its own PAW files and its own energies of the elements. It then searched each for a lower electronic state, with the spin free and the atoms held. The structures, the band edges, any change in a larger supercell and any hydrogen-like estimate are taken from the first calculation, so those aren't checked.", "formation_energy_from_the_elements_in_mid_gap": {"VASP_eV": 0.87, "dft_eV": 0.88, "difference_as_percent": 0.5}, "search_by_charge": {"0": "It found no state more than 0.05 eV lower."}}}, "HSE06": {"method": {"name": "HSE06 supercell at one k-point, with the atoms relaxed from where r²SCAN left them after a search in PBEsol, and corrected for its size, with r²SCAN's changes of energy in a larger supercell of 96 atoms", "program": "Our DFT code, after the semilocal runs in VASP 6.6.1, with our own scripts for the search, the relaxations and the size correction", "known_error": "As it's run here, against 18 measured levels of s and p elements on a site (13 in Si or Ge), this method was 0.08 eV off on average, or 9% of the gap (36% at worst), and mostly too high, where guessing mid-gap is 32% off. That passed our mark. The tests of the method as it's run here weren't blind: the calculation, and our rules for which values count, were refined after results on those cases had been seen, though nothing was fitted to them."}, "values": {"host_band_gap_eV": 2.31, "stable_charges": [0], "transition_levels": []}}, "DD-RSH-CAM": {"method": {"name": "DD-RSH-CAM supercell at one k-point, with the atoms relaxed from where r²SCAN left them after a search in PBEsol, and corrected for its size, with r²SCAN's changes of energy in a larger supercell of 96 atoms", "program": "Our DFT code, after the semilocal runs in VASP 6.6.1, with our own scripts for the search, the relaxations and the size correction", "known_error": "As it's run here, against 16 measured levels of s and p elements on a site (13 in Si or Ge), this method was 0.10 eV off on average, or 10% of the gap (42% at worst), and mostly too high, where guessing mid-gap is 31% off. That passed our mark. It gave no value for 2 more. The tests of the method as it's run here weren't blind: the calculation, and our rules for which values count, were refined after results on those cases had been seen, though nothing was fitted to them."}, "values": {"host_band_gap_eV": 2.46, "stable_charges": [0], "transition_levels": []}}}, "agreement": "The functionals r²SCAN, HSE06 and DD-RSH-CAM agree that this defect stays neutral, with no donor or acceptor level. These results aren't independent: the hybrids start from r²SCAN's structures and spins, or from each other's, and try no other charge, and r²SCAN takes HSE06's band edges.", "formation_energy_from_the_elements_in_mid_gap": {"about": "The guest comes from its element at 0 K, and any atom that it replaces returns to its own, so no compound limits their chemical potentials. The Fermi level is in the middle of HSE06's gap, and each method has its own lowest charge there. The elements have r²SCAN's structures and magnetic orders in each method, but for weak moments and moves worth under 0.05 eV, and any change that r²SCAN found in a larger supercell is added in each. Unless it's noted otherwise, the r²SCAN and rev-vdW-DF2 values are VASP's, shifted by our DFT code's difference from it on single points in r²SCAN. The HSE06 value comes from the same code and supercells as its levels, with no dispersion forces. The rev-vdW-DF2 value comes from single points in VASP on r²SCAN's structures and spins, at each charge within 0.5 eV of the lowest in r²SCAN. HSE06's and rev-vdW-DF2's formation energies haven't been checked against measurements.", "r²SCAN": {"program": "VASP, shifted towards our DFT code", "charge": 0, "energy_eV": 0.88}, "HSE06": {"program": "our DFT code", "charge": 0, "energy_eV": 0.94, "by_charge_with_fermi_level_at_valence_band_top_eV": {"0": 0.94}}, "rev-vdW-DF2": {"program": "VASP, shifted towards our DFT code", "charge": 0, "energy_eV": 1.09}, "agreement": {"on_the_sign": "they agree", "spread_eV": 0.21, "spread_as_percent_of_the_mean_size": 22}}, "explaining_quantities": {"about": "These are for the first supercell, and the charges that came out stable, except those whose energy is only an estimate. Each functional relaxes from the last one's structure, and stops once it's predicted to gain under 8 meV more (16 in r²SCAN, after its first step), so distances may be a few hundredths of an Å off its own minimum, or still the last one's. One k-point can split bonds that should be equal, by as much as 6% for a soft centre in a narrow gap, and so a splitting of that size doesn't show a real distortion. A guest's move off its site may be false too. Orbitals are Kohn–Sham ones at the supercell's one k-point, which misses the band edges, and count from that functional's own valence-band top with no correction for the cell's charge, so they aren't transition levels. The nearest atoms needn't all be bonded.", "host_band_edges_on_r²SCAN's_structure_with_the_mean_potentials_aligned": {"r²SCAN": {"valence_band_top_eV": 0.0, "conduction_band_bottom_eV": 1.94}, "HSE06": {"valence_band_top_eV": -0.29, "conduction_band_bottom_eV": 2.02}}, "host_static_permittivity_in_r²SCAN_principal_values": [10.0, 10.0, 10.0], "r²SCAN": {"moments_and_shares": "within VASP's atomic spheres", "nearest_atoms_of_the_replaced_atom_Å": {"P": [2.37, 2.37, 2.37, 2.37]}, "by_charge": {"0": {"nearest_atoms_Å": {"P": [2.5, 2.5, 2.5, 2.5]}, "guest_off_its_site_Å": 0.0, "largest_move_of_a_host_atom_Å": 0.14, "the_cell's_moment_μB": 0, "highest_filled_orbital": {"eV": -0.46, "percent_on_the_guest": 4}, "lowest_empty_orbital": {"eV": 2.34, "percent_on_the_guest": 5}}}}, "HSE06": {"moments_and_shares": "Hirshfeld's and Voronoi's, in our DFT code", "nearest_atoms_of_the_replaced_atom_Å": {"P": [2.37, 2.37, 2.37, 2.37]}, "by_charge": {"0": {"no_atom_moved_in_this_functional": true, "nearest_atoms_Å": {"P": [2.5, 2.5, 2.5, 2.5]}, "guest_off_its_site_Å": 0.0, "largest_move_of_a_host_atom_Å": 0.14, "the_cell's_moment_μB": 0, "highest_filled_orbital": {"eV": -0.49, "percent_on_the_guest": 3}, "lowest_empty_orbital": {"eV": 2.74, "percent_on_the_guest": 2}}}}, "DD-RSH-CAM": {"moments_and_shares": "Hirshfeld's and Voronoi's, in our DFT code", "nearest_atoms_of_the_replaced_atom_Å": {"P": [2.37, 2.37, 2.37, 2.37]}, "by_charge": {"0": {"nearest_atoms_Å": {"P": [2.52, 2.52, 2.52, 2.52]}, "guest_off_its_site_Å": 0.0, "largest_move_of_a_host_atom_Å": 0.16, "the_cell's_moment_μB": 0, "highest_filled_orbital": {"eV": -0.48, "percent_on_the_guest": 3}, "lowest_empty_orbital": {"eV": 2.91, "percent_on_the_guest": 2}}}}}, "structure": {"host": {"relaxed_in": "r²SCAN", "relaxed_by": "our DFT code", "cell": {"a": 5.473}, "sites": [["Ga", "1a", 0, 0, 0], ["Al", "3c", 0, 0.5, 0.5], ["P", "4e", 0.2502, 0.2502, 0.2502]], "starting_structure": "an ordered model of a disordered alloy, made by putting other elements into a structure from the Materials Project or the Crystallography Open Database and relaxing it with the learned potential PET-OMat"}, "defect_in_r²SCAN": {"supercell_vectors_Å": [[-5.473, -5.473, 5.473], [-5.473, 5.473, 5.473], [-5.473, 0.0, -10.945]], "the_16_nearest_atoms_from_the_guest_by_charge_Å": {"0": [["P", 1.44, -1.45, -1.44], ["P", 1.44, 1.44, 1.45], ["P", -1.44, 1.45, -1.44], ["P", -1.44, -1.45, 1.45], ["Al", 2.75, 0.0, -2.75], ["Al", -2.75, 0.0, 2.75], ["Al", -2.76, 0.0, -2.76], ["Al", 2.76, -2.76, 0.0], ["Al", -2.76, -2.76, 0.0], ["Al", 2.75, 2.76, 0.01], ["Al", 2.75, 0.0, 2.76], ["Al", -2.76, 2.76, -0.01], ["Ga", 0.0, -2.76, -2.76], ["Ga", 0.0, 2.77, 2.76], ["Ga", 0.0, -2.76, 2.76], ["Ga", 0.0, 2.77, -2.76]]}}}, "notes": {"on all the methods": ["Charges from +2 to −2 were calculated, in a supercell of 48 atoms whose images lie 9.5 Å apart. There, at one mean-value k-point, away from Γ, VASP relaxed 21 defect structures with PBEsol, and then, with r²SCAN, the best at each charge that the defect held. A relaxation stops, often at its first step in the second functional, once it is predicted to gain under 4 meV more in the first or 8 meV in the second (16 after its first step), and that gain is counted. One that runs out of steps may have up to 50 meV left. The size correction (after Kumagai and Oba) uses a static permittivity of 10.0. Of the structures in PBEsol, 4 began from random distortions, at a charge of 0. Where PBEsol left other forms near the best there, the lowest few were relaxed in r²SCAN too. Last, one in PBEsol began from the best structure of a nearby charge. That stage found no clearly lower state that is counted.", "An electron that might trap itself beside it wasn't sought.", "Only the nearest neighbours are listed, so longer bonds may be left out.", "Every value leaves out spin–orbit coupling, which in r²SCAN narrows the host's gap by 0.02 eV (1%).", "The host was relaxed with its symmetry kept. On a coarser k-mesh that both codes took, VASP's gap with the supercell's PAW files differs from our DFT code's in HSE06 by +0.003 eV (+0.1%), and in DD-RSH-CAM by +0.009 eV (+0.4%).", "DD-RSH-CAM's share of exact exchange comes from the electronic permittivity in r²SCAN, and wasn't made self-consistent. Fitted to the screening in the random-phase approximation on r²SCAN's bands, its inverse range is 1.24 Å⁻¹.", "The search can still miss a lower structure. In 91 settled defects of a random sample, twelve further random starting structures at each charge that they held lowered the least energy at some Fermi level by over 0.1 eV in 11, in r²SCAN's first supercell. The median of those falls was 0.4 eV (17% of the gap), and the largest 1.9 eV. Counting unstable charges too, 27 of 424 states fell by over 0.1 eV. This record's values include no such further random structures.", "To scale any error here, 0.1 eV is 4.3% of this crystal's gap in HSE06. The tests and other runs of ours that the methods' notes cite mostly used earlier builds of the programs."], "on r²SCAN": ["Aligned by the mean electrostatic potential, HSE06's valence-band top lies 0.29 eV below r²SCAN's, and its conduction-band bottom 0.08 eV above r²SCAN's, whose gap is 1.94 eV with the supercell's settings. Unless it is said below, a deep level stays put while those edges move, so its depth changes by that edge's shift.", "With r²SCAN, VASP also relaxed the states that are stable or nearly so in a larger supercell, of 96 atoms whose images lie 13.4 Å apart, and corrected them likewise. That changed their energies by 0.00 eV at 0. The results include those changes, while the structures are the first cell's. Any other charge takes the change of the nearest one that was repeated. Counting from the valence-band top, the first cell alone gave no level in the gap.", "The defect is neutral at every Fermi level, with no level in the gap.", "At a charge of 0, it has 4 P at 2.50 Å, where Al had 4 P at 2.37 Å.", "These energies put the crystal 3 meV per atom above its competing phases of other formulas, which is within the functional's error, so it is taken as level with them, which narrows the chemical potentials' range or fixes them.", "With the Fermi level at the valence-band top, the formation energy is 1.85 eV at a charge of +2. By these runs that charge is never stable, and in a larger cell the defect may not keep it.", "The chemical potentials rest on energies at 0 K in r²SCAN, by our DFT code, of the elements, the host and any competing phases, each relaxed within its symmetry and searched for lower magnetic states in small cells. Those phases were picked from lists of known and predicted crystals by earlier calculations and learned potentials' estimates, so one may have been missed. Unmeasured cells that seem to be only the host with a little of the guest weren't counted.", "The formation energy depends only on the difference between the two chemical potentials, and other pairs may give the same."], "on HSE06": ["Our DFT code then relaxed the perfect cell and two of the defect's structures in HSE06, on the same lattice. The perfect cell's atoms hardly moved. The valence-band top and the gap of 2.31 eV are HSE06's by our DFT code for the crystal's own cell, whose atoms were relaxed likewise, but on a k-mesh and with its symmetry kept. That hardly changed the gap.", "At each structure's end our DFT code searched for a lower electronic state, with the net spin free. The atoms were held in that search, so it can miss a state that is lower only once they have moved. For the states that count it found none more than 0.03 eV lower.", "With r²SCAN, VASP also relaxed the states that are stable or nearly so in a larger supercell, of 96 atoms whose images lie 13.4 Å apart, and corrected them likewise. That changed their energies by 0.00 eV at 0. HSE06 wasn't run in that cell, and its energies at those charges are given the same changes. Any other charge takes the change of the nearest one that was repeated.", "The defect is neutral at every Fermi level, with no level found in the gap. No positive state was found to be stable in the gap. No negative state was found to be stable in the gap.", "Counting from the valence-band top, the study from r²SCAN's energies, in the same gap, has no level in the gap.", "At a charge of 0, it has 4 P at 2.50 Å, where Al had 4 P at 2.37 Å.", "The defect's own relaxation in HSE06 gained 0.02 eV at +2 and 0.00 eV at 0."], "on DD-RSH-CAM": ["Our DFT code then relaxed the perfect cell and two of the defect's structures in DD-RSH-CAM, on the same lattice. The perfect cell's atoms moved by up to 0.01 Å, which gained 0.01 eV, and the defect's structures were given the same moves beforehand. The valence-band top and the gap of 2.46 eV are DD-RSH-CAM's by our DFT code for the crystal's own cell, whose atoms were relaxed likewise, but on a k-mesh and with its symmetry kept. That widened the gap by 0.01 eV. DD-RSH-CAM's share of exact exchange falls from 100% at short range to 13% at long range, which is the inverse of the crystal's electronic permittivity, and is half way between at 0.4 Å.", "At each structure's end our DFT code searched for a lower electronic state, with the net spin free. The atoms were held in that search, so it can miss a state that is lower only once they have moved. For the states that count it found none more than 0.03 eV lower.", "With r²SCAN, VASP also relaxed the states that are stable or nearly so in a larger supercell, of 96 atoms whose images lie 13.4 Å apart, and corrected them likewise. That changed their energies by 0.00 eV at 0. DD-RSH-CAM wasn't run in that cell, and its energies at those charges are given the same changes. Any other charge takes the change of the nearest one that was repeated.", "The defect is neutral at every Fermi level, with no level found in the gap. No positive state was found to be stable in the gap. No negative state was found to be stable in the gap.", "Counting from the valence-band top, the study from r²SCAN's energies, in HSE06's gap of 2.3 eV, has no level in the gap.", "At a charge of 0, it has 4 P at 2.52 Å, where Al had 4 P at 2.37 Å.", "The defect's own relaxation in DD-RSH-CAM gained 0.02 eV at +2 and 0.01 eV at 0."]}, "run_times": ["HSE06 single point, with a search for lower states, in our DFT code (48 atoms): 61 s on 8 vCPUs (AMD EPYC).", "HSE06 relaxation, with a search for lower states, in our DFT code, 3 runs (48 atoms): 26 to 144 s each on 8 vCPUs (AMD EPYC, Intel Xeon).", "HSE06 band edges of the host in our DFT code (8 atoms): 6 s on 16 vCPUs (AMD EPYC).", "HSE06 relaxation of the host's own cell in our DFT code (8 atoms): 13 s on 8 vCPUs (AMD EPYC).", "HSE06 band edges of the host in our DFT code (8 atoms): 11 s on 8 vCPUs (AMD EPYC).", "DD-RSH-CAM single point, with a search for lower states, in our DFT code (48 atoms): 70 s on 8 vCPUs (AMD EPYC).", "DD-RSH-CAM relaxation, with a search for lower states, in our DFT code, 3 runs (48 atoms): 40 to 195 s each on 8 vCPUs (AMD EPYC, Intel Xeon).", "DD-RSH-CAM band edges of the host in our DFT code (8 atoms): 5 s on 16 vCPUs (AMD EPYC).", "DD-RSH-CAM relaxation of the host's own cell in our DFT code (8 atoms): 17 s on 8 vCPUs (AMD EPYC).", "DD-RSH-CAM band edges of the host in our DFT code (8 atoms): 25 s on 8 vCPUs (Intel Xeon).", "HSE06 single point of a reference in our DFT code, 2 runs (1 atoms): 11 to 15 s each on 8 vCPUs (AMD EPYC).", "r²SCAN single point, with a search for lower states, in our DFT code, 2 runs (48 atoms): 26 s each on 8 vCPUs (AMD EPYC, Intel Xeon).", "r²SCAN single point of a reference in our DFT code, 2 runs (1 atoms): 4 to 7 s each on 8 vCPUs (AMD EPYC, Intel Xeon)."]}